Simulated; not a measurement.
{"formula": "YNiC2", "space_group": "Amm2", "property": "sound speeds, the Debye temperature, and rough estimates of the thermal conductivity", "method": {"name": "Christoffel's equation for sound, starting from the crystal as relaxed in MS2", "program": "VASP 6.6.1", "run_in": "MS2", "by_quantity": ["Debye temperature, longitudinal speed of sound, transverse speed of sound: MS2, from the elastic constants"], "in_general": "The elastic constants, from strained cells in the ground state's own method, give the speeds and the Debye temperature. Cahill's model gives the conductivity of a glass, and Slack's formula a rough one for the crystal, with no scattering calculated and the anharmonicity guessed from Poisson's ratio. In our test on 51 measured crystals, with r²SCAN's elastic constants, Slack's was typically off by a factor of 2.6, either way. The ground state's own program gives the stresses. Our own scripts fit the elastic constants to them, and apply the published formulas."}, "values": {"longitudinal_sound_speed_of_a_polycrystal_in_km/s": 7.21, "shear_sound_speed_of_a_polycrystal_in_km/s": 4.22, "Debye_mean_of_the_sound_speeds_in_km/s": 4.64, "highest_sound_speed_in_any_direction_in_km/s": 8.41, "lowest_sound_speed_in_any_direction_in_km/s": 3.91, "acoustic_impedance_of_a_polycrystal_in_MRayl": 42.7, "Debye_temperature_from_the_elastic_constants_in_K": 603, "least_lattice_thermal_conductivity_at_300_K_by_Cahill's_model_in_W/(m_K)": 1.31, "lattice_thermal_conductivity_at_300_K_by_Slack's_formula_in_W/(m_K)": null}, "structure": {"cell": {"a": 3.598, "b": 4.447, "c": 6.019}, "sites": [["Y", "2a", 0, 0, 0], ["Ni", "2b", 0.5, 0, 0.3921], ["C", "4e", 0.5, 0.1539, 0.6977]], "relaxed_in": "MS2", "starting_structure": "a calculated one from the Materials Project"}, "notes_on_the_results": {"notes": ["Sound, from the elastic constants by VASP's MS2: in a polycrystal 7.21 km/s lengthwise and 4.22 in shear, from a bulk modulus of 167 GPa, a shear modulus of 106 GPa and a density of 5.92 g/cm³. Its acoustic impedance is 42.7 MRayl.", "The three waves' speeds in km/s are 6.08, 3.92 and 3.91 along a; 8.22, 4.95 and 3.91 along b; 7.63, 4.95 and 3.92 along c. Over all directions they range from 3.91 to 8.41.", "Debye temperature: 603 K, from a mean speed of 4.64 km/s, which is over the single crystal's directions and weights the slowest waves most.", "Cahill's model gives 1.31 W/(m K) at 300 K for the conductivity that its lattice would have as a glass, which is roughly the least that it could have.", "In MS2 it is a metal, whose electrons carry and scatter heat, so Slack's estimate is left out."]}, "run_times": {"this_calculation": ["The learned potential PET-OMat, finite-difference Hessian to precondition DFT's relaxation, 6 runs (4 atoms): 11 to 13 s each on 4 vCPUs (AMD EPYC), summing to 72 s.", "VASP, MS2 relaxation in a fixed cell for the elastic constants, 6 runs (4 atoms, 8,400 k-points): from 26 min to 3.4 h (both of those: 3 steps) on 32 vCPUs, summing to 6.7 h.", "Together these used 215 vCPU-hours."]}}